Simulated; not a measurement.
{"formula": "WSe2", "space_group": "P6_3/mmc", "property": "relaxed structure and ground state", "method": {"name": "SCAN", "program": "VASP 6.6.1", "in_general": "The crystal is relaxed with density functional theory in VASP, a plane-wave PAW code, using SCAN, a meta-GGA functional, with spin. DFT starts from a learned potential's guess (PET-MAD or PET-OMat) where that lies near the starting structure, and from the starting structure too where the guess goes far. A few collinear magnetic orders are tried wherever a moment survives, and the relaxation keeps the starting symmetry unless such an order lowers it. All this is at 0 K, for perfectly ordered crystals, without zero-point energy, spin–orbit coupling, a Hubbard U or long-range dispersion forces. VASP gives the energies, forces and stresses, and our own optimiser moves the atoms and the cell, with the stress corrected for the finite cutoff."}, "values": {"volume_Å3_per_atom": 21.28, "density_g_per_cm3": 8.89, "formation_energy_eV_per_atom": -0.53, "band_gap_eV": 1.33, "least_direct_gap_eV": 1.59, "magnetic_order": "none"}, "structure": {"cell": {"a": 3.295, "c": 13.575}, "sites": [["W", "2c", "1/3", "2/3", 0.25], ["Se", "4f", "1/3", "2/3", 0.6279]], "relaxed_in": "SCAN", "starting_structure": "a measured one from the Crystallography Open Database", "before_relaxation": {"space_group": "P6_3/mmc", "cell": {"a": 3.282, "c": 12.96}, "sites": [["W", "2c", "1/3", "2/3", 0.25], ["Se", "4f", "1/3", "2/3", 0.6211]]}}, "measured": ["Measured at an unlisted temperature: a = 3.282 Å and c = 12.960 Å (Schutte et al., Journal of Solid State Chemistry, 1987; COD 9012193). The relaxed volume is 5.6% larger. In the measured cell, the relaxed fractional coordinates put every atom within 0.09 Å of its measured place."], "notes_on_the_results": {"notes": ["Relaxed WSe₂: space group P6_3/mmc, 6 atoms in the primitive cell, 21.28 Å³ per atom, 8.89 g/cm³", "Neighbours: W has 6 Se at 2.52 Å and 6 W at 3.30 Å [WSe₆ trigonal prism]. Se has 3 W at 2.52 Å.", "The strongest bonds, judged by their lengths, form layers, and the shortest contact between those is Se–Se at 3.96 Å.", "Formation energy: −0.530 eV per atom, from bcc W (space group Im-3m) and trigonal Se (space group P3_121).", "Magnetism: no moments survive from a start with parallel spins.", "Band gap (SCAN): 1.33 eV, indirect, from Γ to a point near k = (0.18, 0.18, 0). The least direct gap is 1.59 eV, at K. Here k is in the reciprocal axes of the conventional cell."]}, "run_times": {"this_calculation": ["VASP, SCAN single point (6 atoms, 72 k-points, spin-polarised, light settings): 2.9 min on 4 vCPUs (Intel Xeon).", "The learned potential PET-OMat, finite-difference Hessian to precondition DFT's relaxation, 2 runs (6 atoms): 7 to 8 s each on 4 vCPUs (AMD EPYC).", "VASP, SCAN relaxation, 2 runs (6 atoms): 6.1 min (243 k-points, 3 steps) and 7.1 min (72 k-points, 7 steps) on 4 vCPUs (Intel Xeon).", "VASP, SCAN single point with band energies (6 atoms, 98 k-points, bands at 105 k-points): 8.3 min on 4 vCPUs (Intel Xeon).", "Together these used 99 vCPU-minutes."]}}